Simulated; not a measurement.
{"formula": "La4Mn5Si4O22", "space_group": "C2/m", "property": "refractive index and optical absorption", "method": {"name": "r²SCAN+U by independent particles, moved to HSE06's gap, without excitons, local fields, phonons or spin–orbit coupling", "program": "dft", "known_error": "We have no test on magnets, and in our tests on 54 other crystals with direct gaps over 1.2 eV, it missed the refractive index measured below the gap by 3% on average."}, "notes": ["In a magnet one shift for all transitions is crude, and those within an ion's own shell, which colour many such crystals, are missing. r²SCAN+U misplaces the f levels of La, so the transitions from or to them are unreliable.", "The onsets share the error of HSE06's gap. In our tests on 44 magnetic insulators of 3d metals, HSE06 missed the measured gap, mostly an edge of absorption, by 0.7 eV on average, and was usually too wide.", "The remaining notes are on the crystal's structure and ground state.", "In our tests on oxides of divalent Mn or Ni, the gap in r²SCAN with a U was mostly too narrow, by up to 1.8 eV.", "r²SCAN+U can choose the wrong magnetic order, or give one to a crystal that really has none."], "caution": "Some of these results are doubtful; see the notes after them.", "values": {"refractive_index_at_long_wavelengths": 2.02, "electronic_permittivity": 4.09, "refractive_index_at_589_nm": 2.1, "refractive_index_at_589_nm_by_polarisation": {"nearly perpendicular to the ab plane": 2.04, "at 7° from a": 2.1, "along b": 2.15}, "birefringence_at_long_wavelengths": 0.09, "birefringence_at_589_nm": 0.112, "abbe_number": null, "onset_of_direct_absorption_at_1_per_μm_eV": 2.93, "onset_above_band_gap_eV": 0.63, "onset_of_direct_absorption_at_10_per_μm_eV": 3.35, "direct_absorption_at_589_nm_per_μm": 0, "efficiency_of_an_ideal_solar_cell_0.5_μm_thick_by_direct_absorption_percent": 5.6}, "structure": {"cell": {"a": 14.077, "b": 5.585, "c": 11.708, "beta": 114.3}, "sites": [["La", "4i", 0.2621, 0, 0.2392], ["La", "4i", 0.448, 0, 0.7521], ["Mn", "2a", 0, 0, 0], ["Mn", "4h", 0, 0.2478, 0.5], ["Mn", "4i", 0.2314, 0, 0.499], ["Si", "4i", 0.087, 0, 0.7626], ["Si", "4i", 0.3344, 0, 0.9502], ["O", "4i", 0.0027, 0, 0.82], ["O", "4i", 0.0824, 0, 0.4858], ["O", "4i", 0.2076, 0, 0.8651], ["O", "4i", 0.3637, 0, 0.0973], ["O", "4i", 0.4139, 0, 0.5121], ["O", "8j", 0.074, 0.2453, 0.6795], ["O", "8j", 0.1219, 0.2692, 0.0984], ["O", "8j", 0.2104, 0.2521, 0.3768]], "relaxed_in": "r²SCAN+U (U = 1.7 eV on Mn)", "starting_structure": "a calculated one from the Materials Project"}, "ground_state": {"method": "r²SCAN+U", "program": "dft", "energy_above_hull_meV_per_atom": 0, "magnetic_order": "antiferromagnetic"}, "notes_on_the_results": {"notes": ["Every transition is moved up by 1.09 eV, which makes the least direct gap 2.48 eV, as in HSE06. The band gap in HSE06 is 2.30 eV, and without phonons nothing is absorbed between the two.", "The transition across r²SCAN+U's least direct gap is forbidden or nearly so: its Kane energy 2|p|²/m is under 0.01 eV. The first transition at that point whose mean Kane energy is 1 eV or more lies 2.86 eV higher.", "Direct absorption that is under 1 per μm, but can still matter in a thick piece, begins at the least direct gap of 2.48 eV.", "Some polarisation reaches 1 per μm at 2.70 eV, but from 2.75 to 2.91 eV none does, and only at 3.10 eV do they all. The first polarisation lies at 52° from a and the last at 37° from c, 25° apart. In between, the strongest absorption falls back to 0.45 per μm, at 2.88 eV.", "Up to 9 eV, the mean ε₂, smoothed, has peaks of 1.1 at 3.4 eV, 3.1 at 5.3 eV and 3.3 at 7.6 eV.", "The mean index rises by 0.0769 from 656 to 486 nm, for an Abbe number of 14.3, which doesn't count, since the crystal absorbs at or near those wavelengths.", "Sunlight (AM1.5G) offers 8.9 mA/cm² above the band gap of 2.30 eV, of which a film 500 nm thick on a mirror, with no reflection at its front, absorbs 3.1 by direct transitions. With only the radiative loss of a perfect absorber with that gap, a film's efficiency would be 5.6%.", "A weaker band lies below the main absorption, and the onset at 1 per μm may be either's."]}, "run_times": {"this_property": ["HSE06 single point with band energies (70 atoms, 8 k-points, bands at 6 k-points, spin-polarised): 2.1 min on 32 vCPUs (AMD EPYC).", "r²SCAN+U single point with independent-particle optics (70 atoms, 60 k-points, 335 empty bands, spin-polarised): 1.8 h on 32 vCPUs (AMD EPYC).", "r²SCAN+U single point with independent-particle optics (70 atoms, 60 k-points, 1 k-point for the optics, 232 empty bands, spin-polarised): 5.8 min on 16 vCPUs (AMD EPYC).", "Together these used 61 vCPU-hours."]}}